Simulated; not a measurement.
{"formula": "FeCo3Al2", "space_group": "P4/mmm", "property": "relaxed structure and formation energy", "method": {"name": "r²SCAN", "program": "dft", "known_error": "On magnetic metals in our tests, it missed measured formation enthalpies by 0.08 eV per atom and volumes by 2% on average. Its competing phases and elements may have used one too. Put on one zero, their energies agreed within 0.13 meV per atom in nine of ten, but about one magnetic run in fifty ended in another state."}, "notes": ["A learned potential took the relaxation's first steps, and DFT finished it. No distortion of lower symmetry was looked for, except any that an order of spins or orbitals brings, so the crystal may be unstable against one.", "The hull is built from a list of measured and predicted phases of these elements, in the same method. Most of those were relaxed by a learned potential and then loosely by DFT, which in a few left the potential's cell as it was.", "In our tests the cohesive energies of 22 transition metals missed by 0.4 eV per atom on average, and a compound carries its elements' errors in proportion.", "The states at the Fermi level are averaged over about 0.1 eV.", "A label such as Co1 counts that element's sites, in the structure's order.", "The formation energy is relative to ferromagnetic bcc Fe, ferromagnetic fcc Co (lower in r²SCAN than its usual form) and fcc Al.", "Our list of phases has no other structure of this formula, so none was compared.", "r²SCAN puts the magnetic metals Cr, Fe and Co too low in energy beside many of their compounds, so one that has been made can seem unstable, most of all where that element is among its competing phases. In our tests, the formation energies of CoSb, Co₂P, Zr₂Co, HfCo₂, FeGe, FeSi and Cr₃Si lay about 0.1 to 0.2 eV per atom above measured ones, but those of Pt's alloys with Cr or Fe (CrPt₃, FePt, FePt₃ and Fe₃Pt) lay about as far below.", "r²SCAN can give a metal moments that are too large, or that the real one lacks, and can choose the wrong order."], "values": {"formation_energy_eV_per_atom": -0.42, "energy_above_hull_meV_per_atom": 22, "cohesive_energy_eV_per_atom": 4.76, "band_gap_eV": 0.0, "states_at_fermi_level_per_eV_per_atom": 0.22, "unenhanced_sommerfeld_coefficient_mJ_per_K2_per_mol_of_atoms": 0.51, "density_g_per_cm3": 6.95, "volume_Å3_per_atom": 11.42, "magnetic_order": "ferromagnetic", "kind_of_order_is_decided_in_this_method": true, "net_moment_μB_per_formula_unit": 5.24, "dimensions_of_bonding": 3, "is_polar": false, "nearest_neighbours_Å": {"Fe–Co": 2.43, "Co–Al": 2.46}, "neighbours": {"Fe": "8 Co at 2.43 Å, 2 Al at 2.83 Å and 4 Fe at 2.84 Å", "Co1": "8 Al at 2.46 Å and 6 Co (4 at 2.84 and 2 at 2.89 Å)", "Co2": "4 Fe at 2.43 Å, 4 Al at 2.48 Å and 6 Co (1 at 2.74, 4 at 2.84 and 1 at 2.89 Å)", "Al": "8 Co (4 at 2.46 and 4 at 2.48 Å), 1 Fe at 2.83 Å and 5 Al (4 at 2.84 and 1 at 2.86 Å)"}, "lowest_mixture_of_other_formulas": [{"formula": "Co2FeAl", "space_group": "Fm-3m", "share_of_atoms": 0.667, "formation_energy_eV_per_atom": -0.393, "structure_is_from": "the Materials Project"}, {"formula": "CoAl", "space_group": "Pm-3m", "share_of_atoms": 0.333, "formation_energy_eV_per_atom": -0.537, "structure_is_from": "the Materials Project"}], "energy_above_that_mixture_meV_per_atom": 22}, "structure": {"cell": {"a": 2.835, "c": 8.521}, "sites": [["Fe", "1a", 0, 0, 0], ["Co", "1d", 0.5, 0.5, 0.5], ["Co", "2h", 0.5, 0.5, 0.1611], ["Al", "2g", 0, 0, 0.3321]], "relaxed_in": "r²SCAN", "before_relaxation": {"source": "a calculated one from the Alexandria database", "space_group": "P4/mmm", "cell": {"a": 2.856, "c": 8.552}, "sites": [["Fe", "1a", 0, 0, 0], ["Co", "1d", 0.5, 0.5, 0.5], ["Co", "2h", 0.5, 0.5, 0.1606], ["Al", "2g", 0, 0, 0.3325]]}}, "notes_on_the_results": {"notes": ["The relaxed crystal is itself among the listed phases, one from Alexandria."]}, "run_times": {"relaxation_and_ground_state": ["The learned potential PET-OMat, first guess at the structure, which DFT may not use (6 atoms): 8 s on 4 vCPUs (Intel Xeon).", "r²SCAN single point, 17 runs: from 6 s (6 atoms, 128 k-points, spin-polarised) to 76 s (12 atoms, 300 k-points, spin-polarised, light settings) on 4 vCPUs, summing to 8.6 min.", "r²SCAN relaxation, 4 runs (spin-polarised): from 31 s (12 atoms, 576 k-points, 5 steps) to 3.1 min (12 atoms, 320 k-points, 6 steps) on 4 vCPUs (AMD EPYC), summing to 5.2 min.", "r²SCAN single point, 5 runs (spin-polarised, light settings): from 38 s (12 atoms, 392 k-points) to 2.4 min (6 atoms, 600 k-points) on 4 vCPUs, summing to 7.0 min.", "r²SCAN single point with band energies (6 atoms, 1,152 k-points, bands at 288 k-points, spin-polarised): 22 s on 4 vCPUs (Intel Xeon 6975P-C).", "Together these used 85 vCPU-minutes."]}}